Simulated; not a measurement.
{"formula": "HoPt2In", "space_group": "P6_3/mmc", "property": "shifts of the vibrations at Γ with pressure", "method": {"name": "harmonic modes at Γ, from force constants by perturbation theory in r²SCAN, in cells with 2% less and more volume, with the shape and atoms relaxed", "program": "Our DFT code, with our own scripts for the modes and their slopes", "known_error": "In our only test on a metal, Sb, the slope was nearly twice the measured one, while in 14 insulators without moments, half of 62 measured slopes, all under 10 cm⁻¹ per GPa, were met within 0.4."}, "notes": ["A Grüneisen parameter is −d ln ν/d ln V, and a slope is that times the frequency over the bulk modulus, both at zero pressure and 0 K.", "In our tests, two codes' Grüneisen parameters differed by up to 0.15 for lines above 170 cm⁻¹, and mostly by up to 0.4 for those from 90 to 150, and none under 90 was compared. For a line near 90 cm⁻¹ that pressure softens fast, they were −5.9 and −4.4.", "In our tests on 20 non-magnetic metals in r²SCAN, 1.5 times the k-points along each axis changed the highest line's Grüneisen parameter by 3% or less in 18, and by 10 and 14% in the other two.", "The k-points can move a metal's low modes far: in our tests a denser mesh raised one by half in one metal, and made a large imaginary one real in another.", "Our tests of these vibrations against measurement had no crystal with a partly filled 4f shell in the core.", "The values leave out spin–orbit coupling.", "The remaining notes are on the crystal's structure and ground state.", "Ho is calculated as trivalent, with its 4f electrons held in the core, so their moment and levels are left out. Its PAW file is pslibrary's, regenerated with an added f projector that was set by agreement with VASP.", "The ground state's values with spin–orbit coupling are our DFT code's without it, plus the changes that VASP finds in r²SCAN, since our DFT code can't add it with our PAW files that hold 4f electrons in the core."], "caution": "Some of these results are doubtful; see the notes after them.", "values": {"highest_mode_slope_cm-1_per_GPa": 2.9, "highest_mode_gruneisen_parameter": 2.23, "least_gruneisen_parameter_of_modes_from_50_cm-1": 1.2, "modes": [{"frequency_cm-1": 55, "symmetry": "E2u", "allowed_in": "neither Raman nor infrared", "gruneisen_parameter": 1.5, "slope_cm-1_per_GPa": 0.6, "kinetic_energy_and_motion": "Pt 81%, In 19%"}, {"frequency_cm-1": 78, "symmetry": "E2g", "allowed_in": "Raman", "gruneisen_parameter": 2.2, "slope_cm-1_per_GPa": 1.3, "kinetic_energy_and_motion": "Ho 55%, Pt 45%"}, {"frequency_cm-1": 84, "symmetry": "B1g", "allowed_in": "neither Raman nor infrared", "gruneisen_parameter": 2.9, "slope_cm-1_per_GPa": 1.8, "kinetic_energy_and_motion": "Pt 100%"}, {"frequency_cm-1": 94, "symmetry": "E1g", "allowed_in": "Raman", "gruneisen_parameter": 3.1, "slope_cm-1_per_GPa": 2.2, "kinetic_energy_and_motion": "Pt 100%"}, {"frequency_cm-1": 96, "symmetry": "A2u", "allowed_in": "infrared", "gruneisen_parameter": 1.6, "slope_cm-1_per_GPa": 1.1, "kinetic_energy_and_motion": "In 59%, Pt 34%"}, {"frequency_cm-1": 97, "symmetry": "B2u", "allowed_in": "neither Raman nor infrared", "gruneisen_parameter": 1.2, "slope_cm-1_per_GPa": 0.8, "kinetic_energy_and_motion": "In 97%"}, {"frequency_cm-1": 107, "symmetry": "B2u", "allowed_in": "neither Raman nor infrared", "gruneisen_parameter": 3.3, "slope_cm-1_per_GPa": 2.6, "kinetic_energy_and_motion": "Pt 97%"}, {"frequency_cm-1": 110, "symmetry": "A1g", "allowed_in": "Raman", "gruneisen_parameter": 3.5, "slope_cm-1_per_GPa": 2.8, "kinetic_energy_and_motion": "Pt 100%"}, {"frequency_cm-1": 111, "symmetry": "E2g", "allowed_in": "Raman", "gruneisen_parameter": 3.0, "slope_cm-1_per_GPa": 2.4, "kinetic_energy_and_motion": "Pt 55%, Ho 45%"}, {"frequency_cm-1": 116, "symmetry": "E1u", "allowed_in": "infrared", "gruneisen_parameter": 2.0, "slope_cm-1_per_GPa": 1.7, "kinetic_energy_and_motion": "Ho 75%, Pt 23%"}, {"frequency_cm-1": 116, "symmetry": "B1g", "allowed_in": "neither Raman nor infrared", "gruneisen_parameter": 2.8, "slope_cm-1_per_GPa": 2.4, "kinetic_energy_and_motion": "Ho 100%"}, {"frequency_cm-1": 127, "symmetry": "A2u", "allowed_in": "infrared", "gruneisen_parameter": 2.4, "slope_cm-1_per_GPa": 2.2, "kinetic_energy_and_motion": "Ho 69%, In 24%"}, {"frequency_cm-1": 177, "symmetry": "E2u", "allowed_in": "neither Raman nor infrared", "gruneisen_parameter": 2.27, "slope_cm-1_per_GPa": 2.9, "kinetic_energy_and_motion": "In 81%, Pt 19%"}, {"frequency_cm-1": 179, "symmetry": "E1u", "allowed_in": "infrared", "gruneisen_parameter": 2.23, "slope_cm-1_per_GPa": 2.9, "kinetic_energy_and_motion": "In 81%, Pt 19%"}], "bulk_modulus_GPa": 137, "percent_change_of_axes_for_1_percent_of_volume": {"a": 0.27, "c": 0.45}}, "structure": {"cell": {"a": 4.532, "c": 8.964}, "sites": [["Ho", "2c", "1/3", "2/3", 0.25], ["Pt", "4f", "1/3", "2/3", 0.5917], ["In", "2a", 0, 0, 0]], "relaxed_in": "r²SCAN", "starting_structure": "a calculated one from the Open Quantum Materials Database"}, "ground_state": {"method": "r²SCAN", "program": "our DFT code", "energy_above_hull_meV_per_atom": 0, "magnetic_order_without_4f_moments": "none"}, "notes_on_the_results": {"notes": ["If it's really a metal, free electrons largely hide the infrared lines.", "A separate calculation of its harmonic spectrum, by frozen waves, found no imaginary mode at its own wavevectors."]}, "run_times": {"this_property": ["Our DFT code, r²SCAN relaxation in a fixed cell, 5 runs (8 atoms, 726 k-points): from 15 s to 26 s (both of those: 3 steps) on 16 vCPUs (Intel Xeon), summing to 94 s.", "Our DFT code, r²SCAN DFPT Γ-point phonons with their ground state, 3 runs (8 atoms, 726 k-points): 5.4 to 6.7 min each on 16 vCPUs (Intel Xeon), summing to 18 min.", "Together these used 5.3 vCPU-hours."]}}